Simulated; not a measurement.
{"formula": "AlHI", "space_group": "P-1", "property": "relaxed structure and formation energy", "method": {"name": "r²SCAN+rVV10", "program": "dft", "known_error": "On layered crystals in our tests, it missed measured formation enthalpies by 0.08 eV per atom and volumes by 1.9% on average. Its competing phases and elements may have used any of our builds. Put on one zero, their energies agreed within 0.13 meV per atom in nine of ten, but about one magnetic run in fifty ended in another state."}, "notes": ["A learned potential took the relaxation's first steps, and DFT finished it. No distortion of lower symmetry was looked for, except any that an order of spins or orbitals brings, so the crystal may be unstable against one.", "The values with spin–orbit coupling rest on a further run, with no atom moved. All the others leave it out.", "The hull is built from a list of measured and predicted phases of these elements, in the same method. Most of those were relaxed by a learned potential and then loosely by DFT, which in a few left the potential's cell as it was.", "The formation energy leaves out zero-point energy, which matters with so much hydrogen.", "The formation energy is relative to fcc Al, H₂ molecules and solid I₂.", "Our list of phases has no other structure of this formula, so none was compared.", "The gap in r²SCAN+rVV10 is typically 20 to 30% too narrow, by our tests."], "values": {"formation_energy_eV_per_atom": -0.291, "energy_above_hull_meV_per_atom": 71, "cohesive_energy_eV_per_atom": 2.8, "band_gap_eV": 2.51, "gap_is_direct": false, "least_direct_gap_eV": 2.85, "density_g_per_cm3": 3.46, "volume_Å3_per_atom": 24.78, "magnetic_order": "none", "formation_energy_with_spin_orbit_eV_per_atom": -0.283, "band_gap_with_spin_orbit_eV": 2.48, "least_direct_gap_with_spin_orbit_eV": 2.81, "dimensions_of_bonding": 2, "is_polar": false, "nearest_neighbours_Å": {"Al–H": 1.67, "Al–I": 2.61}, "neighbours": {"Al": "2 H at 1.67 and 1.83 Å (81° apart), 2 Al at 2.56 and 2.65 Å and 2 I at 2.61 and 2.99 Å [AlH₂I₂, all to one side, with angles of 81 to 165°]", "H": "2 Al at 1.67 and 1.83 Å (99° apart)", "I": "2 Al at 2.61 and 2.99 Å (92° apart)"}, "lowest_mixture_of_other_formulas": [{"formula": "AlH3", "space_group": "R-3c", "share_of_atoms": 0.444, "formation_energy_eV_per_atom": -0.079, "structure_is_from": "the Materials Project"}, {"formula": "AlI3", "space_group": "P2_1/c", "share_of_atoms": 0.444, "formation_energy_eV_per_atom": -0.735, "structure_is_from": "the Materials Project"}, {"formula": "Al", "share_of_atoms": 0.111}], "energy_above_that_mixture_meV_per_atom": 71}, "structure": {"cell": {"a": 4.469, "b": 5.699, "c": 6.522, "alpha": 103.58, "beta": 95.81, "gamma": 110.01}, "sites": [["Al", "2i", 0.1913, 0.3773, 0.007], ["H", "2i", 0.4433, 0.3437, 0.8401], ["I", "2i", 0.2789, 0.1344, 0.2862]], "relaxed_in": "r²SCAN+rVV10", "before_relaxation": {"source": "a calculated one from the Alexandria database", "space_group": "P-1", "cell": {"a": 4.529, "b": 5.683, "c": 6.978, "alpha": 101.49, "beta": 96.8, "gamma": 110.21}, "sites": [["Al", "2i", 0.1904, 0.3764, 0.0046], ["H", "2i", 0.4424, 0.3462, 0.8508], ["I", "2i", 0.2716, 0.1264, 0.2715]]}}, "notes_on_the_results": {"notes": ["Through its 2 H and 2 I, Al shares edges with 2 Al.", "The strongest bonds, judged by their lengths, form layers, and the shortest contact between those is H–I at 3.44 Å.", "No moments survive from a start with parallel spins.", "The band gap is indirect, from the zone-boundary point k = (0, 0.5, −0.5) to the zone-boundary point k = (0, 0, 0.5). The least direct gap lies at a point near k = (0.01, 0.33, −0.25). Here k is in the reciprocal axes of the conventional cell."]}, "run_times": {"relaxation_and_ground_state": ["The learned potential PET-MAD, first guess at the structure, which DFT may not use (6 atoms): 13 s on 4 vCPUs (Intel Xeon).", "r²SCAN+rVV10 single point, 2 runs (6 atoms): 8 s (48 k-points) and 16 s (60 k-points, spin-polarised) on 4 vCPUs (Intel Xeon).", "r²SCAN+rVV10 relaxation, 2 runs (6 atoms): 12 s (60 k-points, 12 steps) and 14 s (315 k-points, 6 steps) on 16 vCPUs (Intel Xeon).", "r²SCAN+rVV10 single point with band energies (6 atoms, 60 k-points, bands at 240 k-points): 4 s on 16 vCPUs (Intel Xeon).", "r²SCAN+rVV10 single point with band energies, 2 runs (6 atoms, 60 k-points): 11 s (bands at 15 k-points) and 16 s (bands at 59 k-points) on 4 vCPUs (Intel Xeon).", "r²SCAN+rVV10+SOC single point with band energies (6 atoms, 48 k-points, bands at 15 k-points): 6 s on 16 vCPUs (Intel Xeon).", "Together these used 14 vCPU-minutes."]}}